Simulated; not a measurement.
{"series": "the reactions of one O vacancy (at O142, a vacancy of O) in a stack of amorphous HfO₂ on amorphous InGaZn₄O₇, by the reagent", "what_changes": "the reagent", "about": "These values are gathered from the members' own records, and the series may have further members that aren't given here. A pair of members is compared in the methods that have both. The methods disagree on it if two put it in opposite orders, each by more than any stated margin, and it's otherwise too close to tell if one is within that margin. Signs are counted likewise. A percentage is null where the mean size is within the margin. Agreement between methods doesn't show that they're right.", "quantities": [{"quantity": "the barrier from the start, in eV", "methods_and_checks": [{"for": ["H that leaves", "a proton that strips its H"], "about": "Plane-wave PAW DFT, with waves that fade out about a cutoff of 510 eV and end at 561, the one k-point (¼, ¼, ¼) and 0.01 eV of Gaussian smearing. A learned potential proposed each route, and r²SCAN and HSE06 each relaxed its ends and its elastic band, unless a member's note says otherwise. The other hybrids are single points on HSE06's path, and the other functionals on r²SCAN's. Each member has its own lowest route, so the partner atoms can differ, as well as what the series changes. A route has a start and an end. Each is this route's own local minimum, with the reactants or the products side by side, and their lowest form can lie well under it. Against 10 measured activation energies of H₂'s reaction with dangling bonds and of the H's loss, with zero-point terms, HSE06 was 0.35 eV off on average (16% of their size). That missed our marks, but beat predicting no change between like cases. The others' mean misses were: HISS 0.36 eV (17%), r²SCAN 0.39 eV (18%). At the Si and Ge of a channel, its barriers counted from H₂ in the gas were on average 0.33 eV too low (21%), and its energies to free an H atom 0.48 eV too high (18%). Some of the measured barriers count from H₂ dissolved in the oxide, which could move that first error by 0.1 eV (6%) either way. Those are all in Si, SiGe, SiC or SiO₂, and no other material's, passivant's or step's energy was checked."}, {"for": ["H₂"], "about": "Plane-wave PAW DFT, with waves that fade out about a cutoff of 510 eV and end at 561, the one k-point (¼, ¼, ¼) and 0.01 eV of Gaussian smearing. A learned potential proposed each route, and r²SCAN and HSE06 each relaxed its ends and its elastic band, unless a member's note says otherwise. The other hybrids are single points on HSE06's path, and the other functionals on r²SCAN's. Each member has its own lowest route, so the partner atoms can differ, as well as what the series changes. A route has a start and an end. Each is this route's own local minimum, with the reactants or the products side by side, and their lowest form can lie well under it. A site alone was relaxed once from the clean stack's structure, with no search for lower forms. Against 10 measured activation energies of H₂'s reaction with dangling bonds and of the H's loss, with zero-point terms, HSE06 was 0.35 eV off on average (16% of their size). That missed our marks, but beat predicting no change between like cases. The others' mean misses were: HISS 0.36 eV (17%), r²SCAN 0.39 eV (18%). At the Si and Ge of a channel, its barriers counted from H₂ in the gas were on average 0.33 eV too low (21%), and its energies to free an H atom 0.48 eV too high (18%). Some of the measured barriers count from H₂ dissolved in the oxide, which could move that first error by 0.1 eV (6%) either way. Those are all in Si, SiGe, SiC or SiO₂, and no other material's, passivant's or step's energy was checked."}], "members": [{"member": "H that leaves", "note": "The step is H in the O vacancy → the vacancy + H on a nearby anion, in a cell of charge +1. In HSE06 O190 has left its own site at the end, and lies 0.9 Å from the vacancy's. So the vacancy has moved, and the energies that use the end include that move. The two paths differ in whether Ga6–H264 and Ga6–Hf162 change, so some of the functionals' spread may come from that.", "HSE06": 0.96, "HISS": 1.15, "r²SCAN": 0.93}, {"member": "H₂", "note": "The step is the O vacancy + H₂ → 2 H on its cations. In HSE06 and r²SCAN the start's H₂ is stretched, so it is bound to the site and not free. In r²SCAN another route's start, with the reactants placed otherwise, lies 0.22 eV under this one's, so the barrier from there is that much higher. In r²SCAN another route's end, with the products placed otherwise, lies 0.11 eV under this one's, so the barrier from there is that much higher. The two paths differ in whether Ga6–Hf162 and Zn29–O122 change, so some of the functionals' spread may come from that.", "HSE06": 0.07, "HISS": 0.09, "r²SCAN": 0.03, "r²SCAN+rVV10": 0.04, "RPBE": 0.05}, {"member": "a proton that strips its H", "note": "The step is H in the O vacancy + H on a nearby anion → the vacancy + H₂, in a cell of charge +2. In r²SCAN an atom over 5 Å away moves by over 0.4 Å between the ends, so the energies may include a change in the stack itself. In r²SCAN the end lies under 0.03 eV below the top, and so is hardly a minimum. In r²SCAN another route's end, with the products placed otherwise, lies 0.20 eV under this one's, so the barrier from there is that much higher. The two paths differ in whether Zn46–O245, O115–Hf177, Hf150–O243, Zn53–H264, Hf176–O241, Zn29–O243, Zn36–O243, O94–Hf153, Hf150–O196, Hf171–O202 and Hf179–O198 change, so some of the functionals' spread may come from that.", "HSE06": 0.85, "HISS": 0.84, "r²SCAN": 0.77}], "agreement": {"margin": 0.05, "all methods": {"on_each_member's_sign": {"agree": 2, "disagree": 0, "too_close_to_tell": 1}, "on_each_pair's_order": {"agree": 3, "disagree": 0}}, "HISS against HSE06": {"on_each_member's_sign": {"agree": 3, "disagree": 0}, "on_each_pair's_order": {"agree": 3, "disagree": 0}, "mean_difference": 0.0667, "mean_absolute_difference_as_percent_of_the_mean_size": 11.7, "mean_absolute_difference_in_changes_between_members_as_percent_of_their_mean_size": 22.5}, "r²SCAN against HSE06": {"on_each_member's_sign": {"agree": 2, "disagree": 0, "too_close_to_tell": 1}, "on_each_pair's_order": {"agree": 3, "disagree": 0}, "mean_difference": -0.05, "mean_absolute_difference_as_percent_of_the_mean_size": 8.0, "mean_absolute_difference_in_changes_between_members_as_percent_of_their_mean_size": 5.6}}}, {"quantity": "the reverse barrier, in eV", "methods_and_checks": [{"for": ["H that leaves", "a proton that strips its H"], "about": "Plane-wave PAW DFT, with waves that fade out about a cutoff of 510 eV and end at 561, the one k-point (¼, ¼, ¼) and 0.01 eV of Gaussian smearing. A learned potential proposed each route, and r²SCAN and HSE06 each relaxed its ends and its elastic band, unless a member's note says otherwise. The other hybrids are single points on HSE06's path, and the other functionals on r²SCAN's. Each member has its own lowest route, so the partner atoms can differ, as well as what the series changes. A route has a start and an end. Each is this route's own local minimum, with the reactants or the products side by side, and their lowest form can lie well under it. Against 10 measured activation energies of H₂'s reaction with dangling bonds and of the H's loss, with zero-point terms, HSE06 was 0.35 eV off on average (16% of their size). That missed our marks, but beat predicting no change between like cases. The others' mean misses were: HISS 0.36 eV (17%), r²SCAN 0.39 eV (18%). At the Si and Ge of a channel, its barriers counted from H₂ in the gas were on average 0.33 eV too low (21%), and its energies to free an H atom 0.48 eV too high (18%). Some of the measured barriers count from H₂ dissolved in the oxide, which could move that first error by 0.1 eV (6%) either way. Those are all in Si, SiGe, SiC or SiO₂, and no other material's, passivant's or step's energy was checked."}, {"for": ["H₂"], "about": "Plane-wave PAW DFT, with waves that fade out about a cutoff of 510 eV and end at 561, the one k-point (¼, ¼, ¼) and 0.01 eV of Gaussian smearing. A learned potential proposed each route, and r²SCAN and HSE06 each relaxed its ends and its elastic band, unless a member's note says otherwise. The other hybrids are single points on HSE06's path, and the other functionals on r²SCAN's. Each member has its own lowest route, so the partner atoms can differ, as well as what the series changes. A route has a start and an end. Each is this route's own local minimum, with the reactants or the products side by side, and their lowest form can lie well under it. A site alone was relaxed once from the clean stack's structure, with no search for lower forms. Against 10 measured activation energies of H₂'s reaction with dangling bonds and of the H's loss, with zero-point terms, HSE06 was 0.35 eV off on average (16% of their size). That missed our marks, but beat predicting no change between like cases. The others' mean misses were: HISS 0.36 eV (17%), r²SCAN 0.39 eV (18%). At the Si and Ge of a channel, its barriers counted from H₂ in the gas were on average 0.33 eV too low (21%), and its energies to free an H atom 0.48 eV too high (18%). Some of the measured barriers count from H₂ dissolved in the oxide, which could move that first error by 0.1 eV (6%) either way. Those are all in Si, SiGe, SiC or SiO₂, and no other material's, passivant's or step's energy was checked."}], "members": [{"member": "H that leaves", "note": "The step is H in the O vacancy → the vacancy + H on a nearby anion, in a cell of charge +1. In HSE06 O190 has left its own site at the end, and lies 0.9 Å from the vacancy's. So the vacancy has moved, and the energies that use the end include that move. The two paths differ in whether Ga6–H264 and Ga6–Hf162 change, so some of the functionals' spread may come from that.", "HSE06": 0.13, "HISS": 0.12, "r²SCAN": 0.08}, {"member": "H₂", "note": "The step is the O vacancy + H₂ → 2 H on its cations. In HSE06 and r²SCAN the start's H₂ is stretched, so it is bound to the site and not free. In r²SCAN another route's start, with the reactants placed otherwise, lies 0.22 eV under this one's, so the barrier from there is that much higher. In r²SCAN another route's end, with the products placed otherwise, lies 0.11 eV under this one's, so the barrier from there is that much higher. The two paths differ in whether Ga6–Hf162 and Zn29–O122 change, so some of the functionals' spread may come from that.", "HSE06": 1.39, "HISS": 1.52, "r²SCAN": 1.36, "r²SCAN+rVV10": 1.35, "RPBE": 1.4}, {"member": "a proton that strips its H", "note": "The step is H in the O vacancy + H on a nearby anion → the vacancy + H₂, in a cell of charge +2. In r²SCAN an atom over 5 Å away moves by over 0.4 Å between the ends, so the energies may include a change in the stack itself. In r²SCAN the end lies under 0.03 eV below the top, and so is hardly a minimum. In r²SCAN another route's end, with the products placed otherwise, lies 0.20 eV under this one's, so the barrier from there is that much higher. The two paths differ in whether Zn46–O245, O115–Hf177, Hf150–O243, Zn53–H264, Hf176–O241, Zn29–O243, Zn36–O243, O94–Hf153, Hf150–O196, Hf171–O202 and Hf179–O198 change, so some of the functionals' spread may come from that.", "HSE06": 0.04, "HISS": 0.09, "r²SCAN": 0.03}], "agreement": {"margin": 0.05, "all methods": {"on_each_member's_sign": {"agree": 2, "disagree": 0, "too_close_to_tell": 1}, "on_each_pair's_order": {"agree": 2, "disagree": 0, "too_close_to_tell": 1}}, "HISS against HSE06": {"on_each_member's_sign": {"agree": 2, "disagree": 0, "too_close_to_tell": 1}, "on_each_pair's_order": {"agree": 2, "disagree": 0, "too_close_to_tell": 1}, "mean_difference": 0.0567, "mean_absolute_difference_as_percent_of_the_mean_size": 12.2, "mean_absolute_difference_in_changes_between_members_as_percent_of_their_mean_size": 10.4}, "r²SCAN against HSE06": {"on_each_member's_sign": {"agree": 2, "disagree": 0, "too_close_to_tell": 1}, "on_each_pair's_order": {"agree": 2, "disagree": 0, "too_close_to_tell": 1}, "mean_difference": -0.03, "mean_absolute_difference_as_percent_of_the_mean_size": 5.8, "mean_absolute_difference_in_changes_between_members_as_percent_of_their_mean_size": 3.0}}}, {"quantity": "the reaction energy, in eV", "methods_and_checks": [{"for": ["H that leaves", "a proton that strips its H"], "about": "Plane-wave PAW DFT, with waves that fade out about a cutoff of 510 eV and end at 561, the one k-point (¼, ¼, ¼) and 0.01 eV of Gaussian smearing. A learned potential proposed each route, and r²SCAN and HSE06 each relaxed its ends and its elastic band, unless a member's note says otherwise. The other hybrids are single points on HSE06's path, and the other functionals on r²SCAN's. Each member has its own lowest route, so the partner atoms can differ, as well as what the series changes. A route has a start and an end. Each is this route's own local minimum, with the reactants or the products side by side, and their lowest form can lie well under it. Against 10 measured activation energies of H₂'s reaction with dangling bonds and of the H's loss, with zero-point terms, HSE06 was 0.35 eV off on average (16% of their size). That missed our marks, but beat predicting no change between like cases. The others' mean misses were: HISS 0.36 eV (17%), r²SCAN 0.39 eV (18%). At the Si and Ge of a channel, its barriers counted from H₂ in the gas were on average 0.33 eV too low (21%), and its energies to free an H atom 0.48 eV too high (18%). Some of the measured barriers count from H₂ dissolved in the oxide, which could move that first error by 0.1 eV (6%) either way. Those are all in Si, SiGe, SiC or SiO₂, and no other material's, passivant's or step's energy was checked."}, {"for": ["H₂"], "about": "Plane-wave PAW DFT, with waves that fade out about a cutoff of 510 eV and end at 561, the one k-point (¼, ¼, ¼) and 0.01 eV of Gaussian smearing. A learned potential proposed each route, and r²SCAN and HSE06 each relaxed its ends and its elastic band, unless a member's note says otherwise. The other hybrids are single points on HSE06's path, and the other functionals on r²SCAN's. Each member has its own lowest route, so the partner atoms can differ, as well as what the series changes. A route has a start and an end. Each is this route's own local minimum, with the reactants or the products side by side, and their lowest form can lie well under it. A site alone was relaxed once from the clean stack's structure, with no search for lower forms. Against 10 measured activation energies of H₂'s reaction with dangling bonds and of the H's loss, with zero-point terms, HSE06 was 0.35 eV off on average (16% of their size). That missed our marks, but beat predicting no change between like cases. The others' mean misses were: HISS 0.36 eV (17%), r²SCAN 0.39 eV (18%). At the Si and Ge of a channel, its barriers counted from H₂ in the gas were on average 0.33 eV too low (21%), and its energies to free an H atom 0.48 eV too high (18%). Some of the measured barriers count from H₂ dissolved in the oxide, which could move that first error by 0.1 eV (6%) either way. Those are all in Si, SiGe, SiC or SiO₂, and no other material's, passivant's or step's energy was checked."}], "members": [{"member": "H that leaves", "note": "The step is H in the O vacancy → the vacancy + H on a nearby anion, in a cell of charge +1. In HSE06 O190 has left its own site at the end, and lies 0.9 Å from the vacancy's. So the vacancy has moved, and the energies that use the end include that move. The two paths differ in whether Ga6–H264 and Ga6–Hf162 change, so some of the functionals' spread may come from that.", "HSE06": 0.83, "HISS": 1.03, "r²SCAN": 0.85}, {"member": "H₂", "note": "The step is the O vacancy + H₂ → 2 H on its cations. In HSE06 and r²SCAN the start's H₂ is stretched, so it is bound to the site and not free. In r²SCAN another route's start, with the reactants placed otherwise, lies 0.22 eV under this one's, so the barrier from there is that much higher. In r²SCAN another route's end, with the products placed otherwise, lies 0.11 eV under this one's, so the barrier from there is that much higher. The two paths differ in whether Ga6–Hf162 and Zn29–O122 change, so some of the functionals' spread may come from that.", "HSE06": -1.32, "HISS": -1.43, "r²SCAN": -1.32, "r²SCAN+rVV10": -1.32, "RPBE": -1.35}, {"member": "a proton that strips its H", "note": "The step is H in the O vacancy + H on a nearby anion → the vacancy + H₂, in a cell of charge +2. In r²SCAN an atom over 5 Å away moves by over 0.4 Å between the ends, so the energies may include a change in the stack itself. In r²SCAN the end lies under 0.03 eV below the top, and so is hardly a minimum. In r²SCAN another route's end, with the products placed otherwise, lies 0.20 eV under this one's, so the barrier from there is that much higher. The two paths differ in whether Zn46–O245, O115–Hf177, Hf150–O243, Zn53–H264, Hf176–O241, Zn29–O243, Zn36–O243, O94–Hf153, Hf150–O196, Hf171–O202 and Hf179–O198 change, so some of the functionals' spread may come from that.", "HSE06": 0.82, "HISS": 0.75, "r²SCAN": 0.74}], "agreement": {"margin": 0.05, "all methods": {"on_each_member's_sign": {"agree": 3, "disagree": 0}, "on_each_pair's_order": {"agree": 2, "disagree": 0, "too_close_to_tell": 1}}, "HISS against HSE06": {"on_each_member's_sign": {"agree": 3, "disagree": 0}, "on_each_pair's_order": {"agree": 2, "disagree": 0, "too_close_to_tell": 1}, "mean_difference": 0.00667, "mean_absolute_difference_as_percent_of_the_mean_size": 12.8, "mean_absolute_difference_in_changes_between_members_as_percent_of_their_mean_size": 14.4}, "r²SCAN against HSE06": {"on_each_member's_sign": {"agree": 3, "disagree": 0}, "on_each_pair's_order": {"agree": 2, "disagree": 0, "too_close_to_tell": 1}, "mean_difference": -0.02, "mean_absolute_difference_as_percent_of_the_mean_size": 3.4, "mean_absolute_difference_in_changes_between_members_as_percent_of_their_mean_size": 4.7}}}]}